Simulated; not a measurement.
{"formula": "Mg2VO4", "space_group": "I4_1/amd", "property": "orbital make-up of the electronic states", "method": {"name": "r²SCAN+U (U = 1 eV on V), with Löwdin's projections of the states", "program": "our DFT code", "known_error": "In our tests on eleven compounds of Cr to Ni, VASP's U, which acts on other orbitals than our DFT code's, gave the d states 1 to 9 points more of the valence edge, in one made the lowest empty state another band's, and moved the d states' centre up by up to 0.4 eV and the anion's p down by up to 0.6 in the five where those were compared, while another choice of orbitals often changes a share by 10 to 60% of itself."}, "notes": ["Our DFT code projects the states on free atoms' orbitals, made orthogonal by Löwdin's method, and our own script averages over energy, so counts and shares are approximate.", "A shell's centre is the mean energy of the middle 80% of its filled states, over all its element's atoms, and its marks are the means around their 10% and 90% points. Its count includes its share of the bonds, so a formally empty shell has one too.", "What a shell has below the lowest energy that is counted, as in the 2s bands of N, O and F, is left out, so its count can be short.", "Energies are from the valence-band top, and states are counted down to −12 eV. A shell may have gaps between its marks, so its centre is a mean and needn't be a level. Weight in a distant band can pull a mark far out, and the centre too.", "The U lowers the filled states of the shell that it acts on and raises the empty ones, so these figures depend on its size.", "The shares of the highest filled and the lowest empty state are means over any states that are degenerate with them. Those within 0.3 eV can differ, since a flatter band nearby can outweigh that state.", "The rest of the states lies in shells that aren't named, such as most elements' outer s, or in no orbital, as between the atoms. Most metals' empty p shells aren't projected on, so their neighbours' counts and shares take in part of that weight.", "The remaining notes are on the crystal's structure and ground state.", "A real form can lie above another if it is made at high pressure or temperature. DFT can also misrank two forms, as r²SCAN puts rutile above anatase, and hcp Co above bcc.", "r²SCAN+U can choose the wrong magnetic order, or give one to a crystal that really has none.", "A U can give moments to a compound with one d electron that really has none, as it does the metal SrVO₃, and VO₂, whose ions really pair."], "caution": "The crystal's structure or ground state is in some doubt; see the notes after the results.", "values": {"filled_shells": {"V 3d": {"electrons_per_atom": 3.0, "centre_eV": -4.3, "lower_mark_eV": -6.4, "upper_mark_eV": -0.3}, "O 2p": {"electrons_per_atom": 5.2, "centre_eV": -4.49, "lower_mark_eV": -6.3, "upper_mark_eV": -3.0}}, "shares_within_0.3_eV_of_the_valence_band_top_percent": {"V 3d": 61, "O 2p": 37, "the rest": 2}, "shares_within_0.3_eV_of_the_conduction_band_bottom_percent": {"V 3d": 76, "O 2p": 20, "the rest": 4}, "shares_of_the_highest_filled_state_percent": {"V 3d": 58, "O 2p": 40, "the rest": 1}, "shares_of_the_lowest_empty_state_percent": {"V 3d": 79, "O 2p": 15, "the rest": 5}, "other_spins_edge_below_the_valence_band_top_eV": 2.66, "other_spins_edge_above_the_conduction_band_bottom_eV": 0.88, "top_and_bottom_have_opposite_spins": false}, "structure": {"origin_choice": 2, "cell": {"a": 5.84, "c": 8.467}, "sites": [["Mg", "8c", 0, 0, 0], ["V", "4b", 0, 0.25, 0.375], ["O", "16h", 0, 0.0018, 0.2454]], "relaxed_in": "r²SCAN+U (U = 1 eV on V)", "starting_structure": "a calculated one from the Materials Project"}, "ground_state": {"method": "r²SCAN+U", "program": "our DFT code", "energy_above_hull_meV_per_atom": 43, "magnetic_order": "ferromagnetic", "kind_of_order_is_decided_in_this_method": false}, "notes_on_the_results": {"notes": ["The remaining notes are on the crystal's structure and ground state.", "Another structure of this formula, one built by analogy in space group Imma, lies 29 meV per atom below the crystal.", "The magnetic order is undecided, since the lowest states are too close to rank with confidence.", "The gap depends on the order: in r²SCAN+U and on the same k-points, another state, with opposed spins and no net moment, has a gap that is 0.11 eV wider.", "The electrons with a U may settle in several states, and this is the lowest that a search found in this cell."]}, "run_times": {"this_property": ["Our DFT code, r²SCAN+U single point with density of states (14 atoms, 7×7×7 k-mesh, 13×13×13 k-mesh for the density of states, spin-polarised): 17 s on 16 vCPUs (AMD EPYC)."]}}